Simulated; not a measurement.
{"formula": "MgNiRuIn", "space_group": "F-43m", "property": "Bader charges", "method": {"name": "r²SCAN, with Bader's analysis of the density", "program": "our DFT code", "known_error": "In our tests on over 100 crystals, our DFT code's and VASP's mean charges of an element differed by 0.01 e in the median, and by about 0.3 e at most, in perchlorates, where our DFT code's match a calculation with all the electrons."}, "notes": ["A Bader charge is not an oxidation state: in a salt it's usually smaller, and in an alloy it also counts how the atoms share the space.", "Our own script averages the atoms' charges, and gives any maximum of the density on a bond between two like atoms of a non-metal or metalloid to those atoms.", "Electrons between the atoms, as in an electride, count as an atom's unless the density has a maximum there."], "values": {"mean_charges_e": {"Mg": 1.59, "Ni": -0.61, "Ru": -1.2, "In": 0.22}, "mean_basin_volumes_Å3": {"Mg": 5.2, "Ni": 16.1, "Ru": 21.9, "In": 16.9}}, "structure": {"cell": {"a": 6.218}, "sites": [["Mg", "4a", 0, 0, 0], ["Ni", "4c", 0.25, 0.25, 0.25], ["Ru", "4d", 0.75, 0.75, 0.75], ["In", "4b", 0.5, 0.5, 0.5]], "relaxed_in": "r²SCAN", "starting_structure": "a calculated one from the Open Quantum Materials Database"}, "ground_state": {"method": "r²SCAN", "program": "our DFT code", "energy_above_hull_meV_per_atom": 79, "magnetic_order": "none"}, "run_times": {"this_property": ["Our DFT code, r²SCAN single point with Bader charges (4 atoms, 15×15×15 k-mesh): 13 s on 4 vCPUs (AMD EPYC)."]}}